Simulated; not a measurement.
{"formula": "Sr3Te2Se", "space_group": "P-3m1", "property": "surface energy and band edges", "of": {"face": "(1 0 -1 0)", "termination": "half a plane of SrSe, with SrTe at 1.33 Å beneath it as cut"}, "method": {"name": "r²SCAN+rVV10 on a slab, with HSE06 for the band edges that are marked so", "program": "dft", "known_error": "In our tests on ten faces, ionisation energies were on average 0.4 eV off in HSE06 and 0.8 in r²SCAN, and up to 1.1 and 1.7 too low (MgO), and seven faces' affinities 0.3 and 0.4 eV off on average, and up to 0.9 and 1.2; the surface energy is untested."}, "notes": ["The band edges are the crystal's own, and leave out the face's states in the gap.", "The cut leaves half of one plane on each side, and a face that ends in a whole plane can have very different values.", "The cut breaks 9.6 Sr–Te (3.31 Å) and 5.7 Sr–Se (3.18 Å) bonds per nm², for the two new faces together.", "The slab is bare and stoichiometric. A learned potential (PET-OMat) chose its cut and starting positions, from which r²SCAN+rVV10 relaxed it, with its middle held. A reconstruction may have been missed.", "The remaining notes are on the crystal's structure and ground state.", "The gap in r²SCAN+rVV10 is typically 20 to 30% too narrow, by our tests.", "With spin–orbit coupling a gap in r²SCAN+rVV10 is usually too narrow, so it needn't be nearer the real one than the gap without."], "structure": {"cell": {"a": 4.61, "c": 11.32}, "sites": [["Sr", "1a", 0, 0, 0], ["Sr", "2d", "1/3", "2/3", 0.3467], ["Te", "2d", "1/3", "2/3", 0.8268], ["Se", "1b", 0, 0, 0.5]], "relaxed_in": "r²SCAN+rVV10", "starting_structure": "a calculated one from the Open Quantum Materials Database", "slab": {"atoms": 72, "thickness_A": 24.0, "surface_cell": {"a": 9.22, "b": 11.32, "gamma": 90.0}}}, "values": {"surface_energy_J_per_m2": 0.92, "ionisation_energy_eV": 4.55, "electron_affinity_eV": 2.47, "ionisation_energy_hse06_eV": 4.76, "electron_affinity_hse06_eV": 2.29, "gap_at_face_eV": 1.85, "filled_surface_states_above_valence_top_eV": 0.23, "tensile_surface_stress_averaged_over_directions_N_per_m": -0.3, "outer_atoms_move_out_from_slab_middle_A": {"Sr": -0.25, "Se": -0.26}}, "ground_state": {"method": "r²SCAN+rVV10", "program": "dft", "energy_above_hull_meV_per_atom": 15, "magnetic_order": "none"}, "notes_on_the_results": {"notes": ["The values leave out spin–orbit coupling, which takes the crystal's gap from 2.08 to 1.83 eV, and can move both band edges.", "Another cut of this face gives 0.91 J/m²."]}, "run_times": {"this_property": ["The learned potential PET-OMat, first guess at the structure, which DFT may not use (6 atoms): 13 s on 4 vCPUs (AMD EPYC).", "The learned potential PET-OMat, screening and relaxations of candidate slabs, 3 runs (at most 128 atoms): from 38 s (1 face) to 2.9 min (14 faces) on 16 vCPUs (AMD EPYC), summing to 4.2 min.", "r²SCAN+rVV10 relaxation in a fixed cell, 10 runs (cell with vacuum): from 26 s (24 atoms, 8 k-points, 5 steps) to 88 s (72 atoms, 4 k-points, 4 steps) on 16 vCPUs (AMD EPYC), summing to 8.8 min.", "r²SCAN+rVV10 single point, 13 runs (cell with vacuum): from 17 s (48 atoms, 2 k-points) to 75 s (72 atoms, 6 k-points) on 16 vCPUs (AMD EPYC), summing to 7.4 min.", "r²SCAN+rVV10 single point, 6 runs: from 11 s (6 atoms, 70 k-points) to 36 s (24 atoms, 6 k-points, cell with vacuum) on 4 vCPUs (AMD EPYC), summing to 2.2 min.", "r²SCAN+rVV10 single point with band energies, 5 runs (cell with vacuum): from 49 s (36 atoms, 10 k-points, bands at 18 k-points) to 3.4 min (72 atoms, 6 k-points, bands at 14 k-points) on 16 vCPUs (AMD EPYC), summing to 10 min.", "r²SCAN+rVV10 single point with band energies (6 atoms, 50 k-points, bands at 1 k-point): 6 s on 4 vCPUs (AMD EPYC).", "HSE06 single point with band energies (6 atoms, 50 k-points, bands at 1 k-point): 18 s on 16 vCPUs (AMD EPYC).", "HSE06 single point, 5 runs (cell with vacuum): from 45 s (30 atoms, 3 k-points) to 2.5 min (48 atoms, 4 k-points) on 16 vCPUs (AMD EPYC), summing to 7.8 min.", "Together these used 10 vCPU-hours.", "These runs were for 5 cuts of its faces together."]}}